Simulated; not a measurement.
{"formula": "NaBaCuF6", "space_group": "P312", "property": "magnetic ground state among collinear orders", "method": {"name": "r²SCAN", "program": "dft", "known_error": "On insulators without a U in our tests, it told rightly whether a magnet has a net moment or is an antiferromagnet in 124 of 135, missed measured ordered moments by 0.4 μB on average, and gave an order to 9 of 22 that really have none. Its competing phases and elements may have used any of our builds. Put on one zero, their energies agreed within 0.13 meV per atom in nine of ten, but about one magnetic run in fifty ended in another state."}, "notes": ["The moments are spins alone, and a site's is that within a sphere whose radius is about 0.4 of its atom's shortest bond."], "caution": "Some of these results are doubtful; see the notes after them.", "values": {"magnetic_order": "antiferromagnetic", "kind_of_order_is_decided_in_this_method": true, "net_moment_μB_per_formula_unit": 0.0, "site_moments_μB": {"Cu": [1.23, -1.23], "F": [0.12, -0.12]}, "list_of_orders": [{"order": "the ground state's order (spins opposed in all of the Cu–Cu pairs at 5.39 Å and none at 5.53 Å)", "energy_meV_per_magnetic_atom": -0.9}, {"order": "spins opposed in none of the Cu–Cu pairs at 5.39 Å and 2/3 at 5.53 Å", "energy_meV_per_magnetic_atom": -0.6}, {"order": "spins opposed in all of the Cu–Cu pairs at 5.39 Å and 2/3 at 5.53 Å", "energy_meV_per_magnetic_atom": -0.4}, {"order": "parallel spins", "energy_meV_per_magnetic_atom": 0}]}, "structure": {"cell": {"a": 5.527, "c": 5.393}, "sites": [["Na", "1a", 0, 0, 0], ["Ba", "1d", "1/3", "2/3", 0.5], ["Cu", "1e", "2/3", "1/3", 0], ["F", "6l", 0.3808, 0.0597, 0.7973]], "relaxed_in": "r²SCAN", "starting_structure": "a calculated one from the Alexandria database"}, "ground_state": {"method": "r²SCAN", "program": "dft", "energy_above_hull_meV_per_atom": 36}, "notes_on_the_results": {"notes": ["By their coarse meshes of k-points, the list's energies can be several meV off.", "The lowest orders that were compared lie within 1 meV per magnetic atom of each other, so in this method the crystal would order only below about 10 K, if at all, unless other pairs of spins couple more strongly.", "Spins are opposed in all of the Cu–Cu pairs at 5.39 Å and in none at 5.53 Å. The spins form alternating (001) layers, 5.4 Å apart.", "This is the lowest state found from five collinear starts. The list's distances and energies, per Cu, are from rougher runs with fewer k-points, on the structure relaxed from parallel spins. With the full k-points, and relaxed only where that promised a gain, this state lies 0.9 meV per Cu below parallel spins. Relaxing this order promised next to no gain, so its structure is the one to which the parallel start relaxed. The list leaves out the state without moments, which lies at +1218.", "Without a U, the gap in r²SCAN of a compound with moments on an open d shell can be several times too narrow."]}}